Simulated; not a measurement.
{"property": "binding energies and charge levels of a defect pair", "host": "bulk 2H-WS₂", "formula": "WS2", "space_group": "P6_3/mmc", "defect": "Mo on a site of W next to a vacancy of S", "symbol": "Mo_W–v_S", "method": "The defects' values and the gaps are calculated by DFT, and not measured. The main ones are the hybrid HSE06's, with r²SCAN's beside them where those were obtained. The program is the DFT code, a plane-wave PAW code, at 420 eV, with one mean-value k-point in each supercell. In every functional the cell is held at the measured lattice, and the host's sites and the distances between them are r²SCAN's. At each charge r²SCAN relaxed many starts in the small cell (sites, bonds made or broken, spins and random moves), and the best of those in the main cell. HSE06 then relaxed the best few at the charges that might be stable, with further starts where a carrier might settle on one atom. Charged cells have Kumagai and Oba's correction (Phys. Rev. B 89, 195205), by our own code, with the static permittivity. Band edges are the perfect crystal's in the same functional, a hybrid's from a coarse mesh plus r²SCAN's change to a fine one, and they aren't shifted to the measured gap. As a check of the size, r²SCAN's lowest structures were relaxed again in the large cell. There is no spin–orbit coupling, dispersion term or vibrational energy. Each run's spin is collinear and fixed. Open shells with no net spin were tried only on dangling bonds in a covalent crystal, or where some moments had turned over by themselves. Holes on separate anions were mostly tried only with parallel spins, so their net spin is undecided.", "known_error": "Against 60 measured levels of pairs, most of them in Si and none a deep one in an oxide, this method's HSE06 missed by 0.09 eV on average and by at most 0.42, so close levels or spins may be in the wrong order, and 14 of the 60 came out metastable or at or beyond a band's edge. Against 18 measured binding energies HSE06 missed by 0.21 eV on average and by at most 0.74, nearly always binding too strongly. Other functionals' values weren't checked against measurements. Levels in wide-gap oxides and nitrides are probably less sure, since they move with the share of exact exchange. The large cell moved about 95% of r²SCAN's levels and bindings by 0.09 eV or less, though it tends to move a layered host's further. Searching 61 defects again, with three times the random moves, found a lower state in HSE06 for 5 of them, by 0.2 to 0.5 eV, and at 7 of 183 stable charges.", "definitions": "The two parts are nearest neighbours of their kinds of site, and an interstitial lies beside its partner or on an atom beside it. A binding energy is the separate parts' energy less the pair's, so it's positive where they attract. At a fixed charge the parts share it in the cheapest way that their counted states allow, which may leave a hole (h⁺) or an electron (e⁻) to the crystal. At a given Fermi level each has its own stable charge, and electrons come and go at that level. A neutral defect is the lowest of its neutral state and its charged ones with their carriers given to the crystal, at the band's edge or self-trapped. Each charge has the lowest sites, shape and spin that were found for it, so a level may join states on unlike sites. Levels are thermodynamic. Stable charges, structures and unlabelled values are HSE06's. A level at or just beyond an edge is of a localised state, and may lie inside the real gap, above all where HSE06's is too narrow. Another functional's values are for the same charges, from its own valence band, and may lie outside its own gap. They're left out where no such state was obtained in it, or its lowest isn't counted. A state isn't counted if a carrier has over 30% of its weight spread on the far half of the atoms, so shallow, hydrogen-like levels are missing, and such a donor or acceptor shows as charged across the gap. Nor is one in which the host breaks down at an extreme charge, by joining its anions with more holes than the parts bring or by further atoms leaving their sites, though most that have a milder charge's shape do count, as do most pairs with v_O at +2. Such states weren't searched in full. A state's energy is its cell's less the perfect cell's, with its electrons exchanged at the valence band's top and no reservoir for its atoms. Its nearest atoms are in Å from its middle. An atom's moment is the spin in its share of the cell, which can be a neighbour's dangling bond's. A small v is a vacancy.", "notes_with_values_in_HSE06_unless_they_name_another_method": [], "band_gap_eV": {"HSE06": 1.51, "r2SCAN": 1.09}, "binding_energies": {"at_fixed_charge": [{"reaction": "Mo_W(0) + v_S(0) → Mo_W–v_S(0)", "binding_eV": {"HSE06": 0.0, "r2SCAN": 0.01, "r2SCAN_in_the_large_cell": 0.0}}, {"reaction": "Mo_W(0) + v_S(-1) → Mo_W–v_S(-1)", "binding_eV": {"HSE06": 0.22, "r2SCAN": 0.18, "r2SCAN_in_the_large_cell": 0.18}}], "by_fermi_level_in_HSE06": [{"fermi_level": "the valence band's top", "reaction": "Mo_W(0) + v_S(0) → Mo_W–v_S(0)", "binding_eV": {"HSE06": 0.0}}, {"fermi_level": "mid-gap", "reaction": "Mo_W(0) + v_S(0) → Mo_W–v_S(0)", "binding_eV": {"HSE06": 0.0}}, {"fermi_level": "the conduction band's bottom", "reaction": "Mo_W(0) + v_S(-1) → Mo_W–v_S(-1)", "binding_eV": {"HSE06": 0.22}}], "between_neutral_defects_in_HSE06": {"binding_eV": {"HSE06": 0.0}, "with_their_carriers_in_the_crystal": []}, "further_apart_in_r2SCAN": {"charge": 0, "about": "Some pairings beyond nearest neighbours, on the nearest pair's kinds of site, each relaxed once at its spin, with no search. A negative energy means that it's bound more strongly.", "pairings": [{"sites_apart_Å": 3.96, "energy_above_the_nearest_pair_eV": {"r2SCAN": 0.02}}, {"sites_apart_Å": 4.6, "energy_above_the_nearest_pair_eV": {"r2SCAN": 0.01}}, {"sites_apart_Å": 5.06, "energy_above_the_nearest_pair_eV": {"r2SCAN": -0.02}}]}}, "stable_charges_in_HSE06": [0, -1], "charge_transition_levels": [{"transition": "(0/-1)", "above_valence_band_eV": {"HSE06": 0.87, "r2SCAN": 0.71, "r2SCAN_in_the_large_cell": 0.69}, "below_conduction_band_in_HSE06_eV": 0.64}], "parts_alone": {"Mo_W": {"stable_charges_in_HSE06": [0], "charge_transition_levels": []}, "v_S": {"stable_charges_in_HSE06": [0, -1], "charge_transition_levels": [{"transition": "(0/-1)", "above_valence_band_eV": {"HSE06": 1.09, "r2SCAN": 0.89, "r2SCAN_in_the_large_cell": 0.86}, "below_conduction_band_in_HSE06_eV": 0.42}]}}, "states": [{"method": "HSE06", "charge": 0, "stable_for_fermi_levels_eV": [0.0, 0.87], "net_spin_μB": 0, "structure": "One Mo lies on a 6-fold site of W, with 5 S at 2.36 to 2.39 Å and 2 W at 3.03 to 3.04 Å. A 3-fold site of S is empty, 2.38 Å from the Mo.", "energy_eV": {"HSE06": 6333.141}, "of_which_Kumagai_Oba_correction_eV": 0, "nearest_atoms": ["Mo 0.76 -0.44 0.80", "S -0.75 0.44 2.39", "S 2.38 0.42 2.32", "S 0.83 -2.27 2.32", "W -2.27 -0.43 0.82", "W -0.76 2.19 0.81", "S 2.32 0.44 -0.78", "S 0.78 -2.23 -0.78", "S -2.29 -2.22 -0.77", "S 0.78 3.09 -0.78", "S -3.83 0.44 -0.77", "S -2.30 3.10 -0.78", "W -0.75 -3.17 0.78", "W 2.37 2.24 0.77", "W 3.95 -0.47 0.74", "W 2.39 -3.19 0.75"]}, {"method": "HSE06", "charge": -1, "stable_for_fermi_levels_eV": [0.87, 1.51], "net_spin_μB": 1, "structure": "One Mo lies on a 6-fold site of W, with 5 S at 2.37 to 2.39 Å. A 3-fold site of S is empty, 2.46 Å from the Mo. Its largest moments, in μB, are 0.69 on Mo, 0.13 on W and 0.10 on W.", "energy_eV": {"HSE06": 6334.013}, "of_which_Kumagai_Oba_correction_eV": 0.267, "nearest_atoms": ["Mo -0.79 -0.46 -0.83", "W 2.32 -0.36 -0.78", "S 0.77 0.45 -2.36", "W 0.85 2.19 -0.78", "S -0.79 -2.30 -2.32", "S -2.38 0.47 -2.32", "S -0.76 -2.21 0.79", "S -2.29 0.45 0.79", "S -0.72 3.10 0.80", "S 2.32 -2.18 0.80", "S 2.35 3.11 0.82", "S 3.87 0.48 0.82", "W 0.79 -3.16 -0.74", "W -2.34 2.26 -0.74", "W -2.35 -3.18 -0.74", "W -3.93 -0.45 -0.73"]}, {"method": "HSE06", "charge": -2, "stable_for_fermi_levels_eV": null, "net_spin_μB": 0, "structure": "One Mo lies on a 6-fold site of W, with 5 S at 2.36 to 2.39 Å. A 3-fold site of S is empty, 2.52 Å from the Mo.", "energy_eV": {"HSE06": 6335.77}, "of_which_Kumagai_Oba_correction_eV": 0.836}], "search": {"charges_tried": [-4, -3, -2, -1, 0, 1, 2], "r2SCAN_relaxations_in_the_small_cell": 309, "r2SCAN_relaxations_in_the_main_cell": 12, "HSE06_relaxations": 3}, "host_crystal": {"lattice": "measured (Schutte et al., Journal of Solid State Chemistry, 1987, doi:10.1016/0022-4596(87)90057-0), with the atoms relaxed in r²SCAN", "primitive_cell_Å": ["3.1530 0.0000 0.0000", "-1.5765 2.7306 0.0000", "0.0000 0.0000 12.3230"], "atoms_Å": ["W 0.0000 1.8204 3.0808", "W 1.5765 0.9102 9.2423", "S 0.0000 1.8204 7.6779", "S 1.5765 0.9102 4.6451", "S 1.5765 0.9102 1.5164", "S 0.0000 1.8204 10.8066"], "static_permittivity_in_r2SCAN_xx_yy_zz": [13.4, 13.4, 5.8], "supercells": {"small": {"atoms": 72, "nearest_image_Å": 10.9}, "main": {"atoms": 120, "nearest_image_Å": 12.6, "matrix": [[0, -4, 0], [1, 0, 1], [-5, -3, 0]], "k_point": [0.23, 0.27, 0.25]}, "large": {"atoms": 240, "nearest_image_Å": 17.6}}}, "run_times": ["search of many r²SCAN relaxations, four at a time, in the small cell, 11 runs (71 to 72 atoms): 797 to 2,989 s each on 16 vCPUs (AMD EPYC).", "r²SCAN relaxation, in the main cell, 19 runs: 48 to 155 s each on 8 vCPUs (AMD EPYC).", "HSE06 band edges, in the primitive cell (6 atoms): 13 s on 32 vCPUs (AMD EPYC).", "r²SCAN band edges, in the primitive cell, 2 runs (6 atoms): 6 to 11 s each on 32 vCPUs (AMD EPYC).", "HSE06 relaxation, in the main cell, 4 runs: 6 to 12 s each on one H100.", "r²SCAN relaxation, in the large cell, 3 runs: 4 to 9 s each on one H100."]}